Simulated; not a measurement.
{"formula": "Mg2IrGa6", "space_group": "P-3m1", "property": "electric field gradients and quadrupole couplings", "method": {"name": "r²SCAN", "program": "dft", "known_error": "These runs use's own PAW data, which differ from the ground state's."}, "notes": ["The gradients are for atoms at rest. Vzz is the tensor's principal value of largest size. A coupling is the size of eQVzz/h, for the isotope's tabulated quadrupole moment Q (Stone, IAEA, INDC(NDS)-0833, 2021).", "Spin–orbit coupling is left out, which can move the gradients at and beside Ir. In our tests it moved some heavy elements' by next to nothing, and Bi's in Bi₂Se₃ by over half."], "caution": "Some of these results are doubtful; see the notes after them.", "values": {"sites": {"Mg": {"Vzz_1e21_V_per_m2": 1.31, "asymmetry": 0.0, "isotope": "25Mg", "quadrupole_coupling_size_MHz": 6.3, "highest_NQR_line_MHz": 1.89}, "Ir": {"Vzz_1e21_V_per_m2": -12.6, "asymmetry": 0.0, "Vzz_axis": "along c", "isotope": "191Ir", "quadrupole_coupling_size_MHz": 248, "highest_NQR_line_MHz": 124}, "Ga": {"Vzz_1e21_V_per_m2": -5.75, "asymmetry": 0.63, "isotope": "69Ga", "quadrupole_coupling_size_MHz": 23.8, "highest_NQR_line_MHz": 12.7}}}, "structure": {"cell": {"a": 5.323, "c": 6.266}, "sites": [["Mg", "2d", "1/3", "2/3", 0.0732], ["Ir", "1a", 0, 0, 0], ["Ga", "6i", 0.1694, 0.8306, 0.6707]], "relaxed_in": "r²SCAN", "starting_structure": "a calculated one from the Alexandria database"}, "ground_state": {"method": "r²SCAN", "program": "dft", "energy_above_hull_meV_per_atom": 68, "magnetic_order": "none"}, "notes_on_the_results": {"notes": ["By Löwdin's projections in the DFT code, Ir's d orbitals hold 8.27 electrons, and dxy + dx²−y² − (dxz + dyz)/2 − dz² is +0.15, with z along the axis of Vzz. These counts move charge from anions to cations, so they compare only between sites with like neighbours, and to about 0.03 electron. A positive imbalance makes Vzz more positive, but uneven p orbitals, which aren't counted, often outweigh it.", "The gradient at Ir is less sure than the known error says.", "At Mg and Ga, a coarser mesh of k-points may change the gradient by up to a quarter, or by 0.04 × 10²¹ V/m² where it is small."]}, "run_times": {"this_property": ["r²SCAN single point with electric field gradients (9 atoms, 3,159 k-points): 1.7 min on 4 vCPUs (Intel Xeon).", "r²SCAN single point with electric field gradients on a coarser k-mesh as a check (9 atoms, 1,152 k-points): 18 s on 4 vCPUs (Intel Xeon).", "r²SCAN single point (9 atoms, 800 k-points): 20 s on 4 vCPUs (AMD EPYC).", "Together these used 9.2 vCPU-minutes."]}}